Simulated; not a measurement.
{"formula": "BaDy2Te4", "space_group": "Pnma", "property": "Bader charges", "method": {"name": "r²SCAN+rVV10, with Bader's analysis of the density", "program": "our DFT code", "known_error": "In our tests on ten compounds of lanthanides with 4f in the core, our DFT code's charge on the lanthanide was 0.03 to 0.08 e higher than VASP's, and no other element's differed by more."}, "notes": ["A Bader charge is not an oxidation state: in a salt it's usually smaller, and in an alloy it also counts how the atoms share the space.", "Our own script averages the atoms' charges, and gives any maximum of the density on a bond between two like atoms of a non-metal or metalloid to those atoms.", "The values leave out spin–orbit coupling.", "The remaining notes are on the crystal's structure and ground state.", "Dy is calculated as trivalent, with its 4f electrons held in the core, so their moment and levels are left out. Its PAW file is pslibrary's, regenerated with an added f projector that was set by agreement with VASP.", "Without spin–orbit coupling, a narrow gap in r²SCAN+rVV10 of a compound of Sb, Te, Hg or Tl can be too wide as well as too narrow.", "With spin–orbit coupling a gap in r²SCAN+rVV10 is usually too narrow, so it needn't be nearer the real one than the gap without.", "The ground state's values with spin–orbit coupling are our DFT code's without it, plus the changes that VASP finds in r²SCAN, since our DFT code can't add it with our PAW files that hold 4f electrons in the core."], "caution": "The crystal's structure or ground state is in some doubt; see the notes after the results.", "values": {"mean_charges_e": {"Ba": 1.42, "Dy": 1.79, "Te": -1.25}, "mean_basin_volumes_Å3": {"Ba": 28.5, "Dy": 17.9, "Te": 45.4}}, "structure": {"cell": {"a": 13.686, "b": 4.445, "c": 16.159}, "sites": [["Ba", "4c", 0.2385, 0.25, 0.1697], ["Dy", "4c", 0.059, 0.25, 0.3907], ["Dy", "4c", 0.0813, 0.25, 0.9036], ["Te", "4c", 0.0911, 0.25, 0.5765], ["Te", "4c", 0.2955, 0.25, 0.8395], ["Te", "4c", 0.3725, 0.25, 0.529], ["Te", "4c", 0.4727, 0.25, 0.284]], "relaxed_in": "r²SCAN+rVV10", "starting_structure": "a measured one from the Crystallography Open Database"}, "ground_state": {"method": "r²SCAN+rVV10", "program": "our DFT code", "energy_above_hull_meV_per_atom": 0, "magnetic_order_without_4f_moments": "none"}, "notes_on_the_results": {"notes": ["The remaining notes are on the crystal's structure and ground state.", "The ground state's band edges weren't searched for again with spin–orbit coupling, so its gap with that may be too wide."]}, "run_times": {"this_property": ["Our DFT code, r²SCAN+rVV10 single point with Bader charges (28 atoms, 60 k-points): 46 s on 16 vCPUs (AMD EPYC)."]}}